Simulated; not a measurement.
{"formula": "Y2Sc5Zr", "space_group": "Pbam", "property": "altermagnetism and spin splitting", "method": {"name": "r²SCAN", "program": "dft", "known_error": "Its classing of a given order agreed with a second analysis for all 137 antiferromagnets in our tests, so it is as sure as the calculated order and structure."}, "caution": "The crystal's structure or ground state is in some doubt; see the notes after the results.", "structure": {"cell": {"a": 6.701, "b": 13.369, "c": 4.763}, "sites": [["Y", "4g", 0.2471, 0.3782, 0], ["Sc", "2b", 0, 0, 0.5], ["Sc", "4g", 0.2416, 0.6224, 0], ["Sc", "4h", 0.0019, 0.255, 0.5], ["Zr", "2d", 0, 0.5, 0.5]], "relaxed_in": "r²SCAN", "starting_structure": "a calculated one from the Alexandria database"}, "values": {"is_altermagnet": false, "largest_spin_moment_within_a_sphere_μB": 0.35, "best_other_order_less_best_altermagnet_meV_per_magnetic_atom": -0.3}, "ground_state": {"method": "r²SCAN", "program": "dft", "energy_above_hull_meV_per_atom": 111, "magnetic_order": "antiferromagnetic", "kind_of_order_is_decided_in_this_method": false}, "notes_on_the_results": {"notes": ["In the calculated order, spins are parallel out to 3.43 Å, and opposed in all of the Sc2–Sc2 pairs at 4.60 Å and in none of the Sc3–Sc3 pairs at 4.76 Å. An element's sites are numbered as they come in the structure. The real crystal's pattern can be another.", "It isn't an altermagnet, since an inversion takes one spin's atoms to the other's, which makes the two spins' bands the same at every k-point. Of the orders that were searched, the best altermagnet lies within 4 meV per magnetic atom of it, which is too close to rank. That compares the best order of each sort on the structure and k-points of the search's rougher runs, and so leaves out what each gains by relaxing.", "The remaining notes are on the crystal's structure and ground state.", "The magnetic order is undecided, since the lowest states are too close to rank with confidence. DFT often gives a metal weak moments that the real one lacks, so this one's may not be real."]}}